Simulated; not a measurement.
{"formula": "MgFeRuP2", "space_group": "I-4m2", "property": "magnetic moments under pressure", "method": {"name": "r²SCAN, from cells of slightly less and more volume with the shape and atoms relaxed, at 0 K", "program": "dft", "known_error": "In our tests of r²SCAN on three strongly magnetic metals, the net moment's fall with pressure was within 12% of the measured one in two of them, but three times too small in YFe₂, and in 29 crystals whose d ln m/d ln V was 1 or more, another meta-GGA found no magnetic order in half, and typically differed by a factor of two in the rest."}, "notes": ["The remaining notes are on the crystal's structure and ground state.", "r²SCAN puts the magnetic metals Cr, Fe and Co too low in energy beside many of their compounds, so one that has been made can seem unstable, most of all where that element is among its competing phases.", "r²SCAN can give a metal moments that are too large, or that the real one lacks, and can choose the wrong order."], "values": {"log_moment_slope_with_log_volume": 7.45, "hydrostatic_bulk_modulus_GPa": 143}, "structure": {"cell": {"a": 3.918, "c": 9.083}, "sites": [["Mg", "2a", 0, 0, 0], ["Fe", "2c", 0, 0.5, 0.25], ["Ru", "2d", 0, 0.5, 0.75], ["P", "4e", 0, 0, 0.3764]], "relaxed_in": "r²SCAN", "starting_structure": "a calculated one from the Alexandria database"}, "ground_state": {"method": "r²SCAN", "program": "dft", "energy_above_hull_meV_per_atom": 78, "magnetic_order": "antiferromagnetic"}, "notes_on_the_results": {"notes": ["With 2% less and more volume (steps of 0.02 in ln V), and the shape and atoms relaxed, in the same magnetic order, the pressure changes by +3.04 and −2.70 GPa, which is a bulk modulus of 143 GPa. Each 1% of volume changes a by 0.29% and c by 0.42%.", "The integral of the spin density's size, which is 0.31 μB per atom, changes by −15.45% when squeezed and by +14.33% when stretched, so d ln m/d ln V is 7.45."]}, "run_times": {"this_property": ["r²SCAN relaxation in a fixed cell, 7 runs (10 atoms, 735 k-points, spin-polarised): from 31 s (2 steps) to 1.9 min (4 steps) on 16 vCPUs, summing to 6.6 min."]}}